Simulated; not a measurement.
{"formula": "Cs2CaCu2Cl6", "space_group": "C2/m", "property": "band gap", "method": {"name": "HSE06, without phonons or spin–orbit coupling, but for the values that name the coupling", "program": "dft"}, "notes": ["Coordinates of k are in the reciprocal axes of the conventional cell.", "The remaining notes are on the crystal's structure and ground state.", "r²SCAN binds monovalent Cu in halides too weakly against divalent Cu and the metal, by 0.3 to 0.5 eV for each Cu atom in our tests against measurement. So it makes the real CuCl, CuBr and CuI unstable, and halides with less Cu too stable."], "values": {"band_gap_eV": 4.33, "gap_type": "indirect", "valence_top_at": "zone-boundary point k = (0, 0, 0.5)", "conduction_bottom_at": "Γ", "least_direct_gap_eV": 4.4, "least_direct_gap_at": "Γ", "band_gap_with_spin_orbit_eV": 4.27}, "structure": {"cell": {"a": 12.938, "b": 7.467, "c": 7.565, "beta": 122.29}, "sites": [["Cs", "4i", 0.2383, 0, 0.7202], ["Ca", "2a", 0, 0, 0], ["Cu", "4i", 0.4377, 0, 0.2965], ["Cl", "4i", 0.2465, 0, 0.2224], ["Cl", "8j", 0.0193, 0.2457, 0.2759]], "relaxed_in": "r²SCAN+rVV10", "starting_structure": "a calculated one from the Alexandria database"}, "ground_state": {"method": "r²SCAN+rVV10", "program": "dft", "energy_above_hull_meV_per_atom": 38, "band_gap_eV": 2.91, "magnetic_order": "none"}, "notes_on_the_results": {"notes": ["The gap with spin–orbit coupling is HSE06's, less the 0.06 eV that the coupling takes from the gap in r²SCAN on this structure."], "on_the_method": {"known_error": "In our tests on ten ionic halides to which it gave 4 to 6 eV, HSE06 was 1.1 to 2.6 eV narrower than the measured band gap."}}, "run_times": {"this_property": ["HSE06 single point with band energies (11 atoms, 3×3×3 k-mesh, bands at 6 k-points): 20 s on 16 vCPUs (Intel Xeon).", "r²SCAN single point, 2 runs (11 atoms): 12 s (3×3×3 k-mesh) and 27 s (5×5×5 k-mesh) on 4 vCPUs (Intel Xeon).", "r²SCAN single point with band energies (11 atoms, 3×3×3 k-mesh, bands at 85 k-points): 14 s on 16 vCPUs (Intel Xeon).", "r²SCAN single point with band energies (11 atoms, 3×3×3 k-mesh, bands at 21 k-points): 17 s on 4 vCPUs (Intel Xeon).", "r²SCAN+SOC single point with band energies (11 atoms, 3×3×3 k-mesh, with a search for the band edges over many further k-points): 10 s on 16 vCPUs (Intel Xeon).", "Together these used 15 vCPU-minutes.", "Of these, the runs added for a study of the band edges with spin–orbit coupling (methods run: r²SCAN, r²SCAN+SOC) used 10 vCPU-minutes.", "A calculation may also rest on runs that weren't added for it."]}}